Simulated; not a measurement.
{"formula": "Na4PuO4(OH)3·2H2O", "space_group": "P-1", "property": "effective masses", "method": {"name": "r²SCAN without spin–orbit coupling or phonons, as the bare bands' conductivity masses, averaged over each edge's carriers at 300 K", "program": "The DFT code and BoltzTraP2 26.3.1"}, "notes": ["A carrier's mass is the harmonic mean over directions.", "The distance to the next band is the least at one k-point, among the states within 0.1 eV of the edge.", "A density-of-states mass is that of one band with both spins which would hold as many carriers.", "The moments are held in their order, which a real crystal may have lost at 300 K. Another order, even of nearly the same energy, can halve or double a heavy mass.", "Values are capped at 50 mₑ. A heavier mass is only rough, and the interpolation's noise can make it far too light.", "In reality an actinide's 5f bands are much changed by spin–orbit coupling and by correlation, which are left out, so the figures for any edge that is made of them are only a rough guide.", "Coordinates of k are in the reciprocal axes of the conventional cell.", "The remaining notes are on the crystal's structure and ground state.", "A partly filled 5f shell has several states in r²SCAN, and a calculation can end in one that is up to 0.1 eV per atom above the lowest, with another gap and another ranking of the magnetic orders.", "r²SCAN puts the filled 5f levels of plutonium too high and the empty ones too low, so the real gap may be much wider than r²SCAN's, as it was by 1.5 to 2 eV in our tests of three dioxides.", "With spin–orbit coupling a gap in r²SCAN is usually too narrow, so it needn't be nearer the real one than the gap without.", "r²SCAN can choose the wrong magnetic order, or give one to a crystal that really has none."], "caution": "Some of these results are doubtful; see the notes after them.", "values": {"electron_mass_mₑ": "over 50", "electron_masses_by_direction_mₑ": {"at 14° from a": 30, "at 5° from [101]": "over 50", "normal to the ac plane": "over 50"}, "electron_density_of_states_mass_mₑ": 14, "effective_density_of_conduction_states_at_300_K_per_cm3": 1.3e+21, "conduction_bottom_at": "zone-boundary point k = (0.5, −0.5, 0)", "distance_to_the_next_conduction_band_of_its_spin_eV": 0.0, "distance_to_the_conduction_bottom_of_the_other_spin_eV": 0.07, "hole_mass_mₑ": 42, "hole_masses_by_direction_mₑ": {"at 14° from b": 26, "at 18° from [1−1−1]": 49, "at 30° from [111]": "over 50"}, "hole_density_of_states_mass_mₑ": 19, "effective_density_of_valence_states_at_300_K_per_cm3": 2.1e+21, "valence_top_at": "zone-boundary point k = (0.5, −0.5, 0)", "distance_to_the_next_valence_band_of_its_spin_eV": 0.0, "distance_to_the_valence_top_of_the_other_spin_eV": 0.04}, "structure": {"cell": {"a": 5.902, "b": 8.029, "c": 10.823, "alpha": 104.33, "beta": 101.17, "gamma": 106.42}, "sites": [["Na", "2i", 0.0241, 0.2193, 0.0931], ["Na", "2i", 0.1146, 0.3518, 0.4249], ["Na", "2i", 0.2895, 0.0329, 0.584], ["Na", "2i", 0.4465, 0.1591, 0.9243], ["Pu", "2i", 0.1351, 0.9144, 0.2485], ["O", "2i", 0.017, 0.1979, 0.5964], ["O", "2i", 0.0788, 0.9477, 0.7471], ["O", "2i", 0.1081, 0.2722, 0.8958], ["O", "2i", 0.2504, 0.5801, 0.637], ["O", "2i", 0.2566, 0.6327, 0.8836], ["O", "2i", 0.2912, 0.0362, 0.0932], ["O", "2i", 0.3161, 0.4506, 0.2789], ["O", "2i", 0.3515, 0.7812, 0.2411], ["O", "2i", 0.3771, 0.1038, 0.3916], ["H", "2i", 0.0873, 0.3304, 0.6312], ["H", "2i", 0.206, 0.5101, 0.8914], ["H", "2i", 0.2534, 0.6135, 0.7864], ["H", "2i", 0.3511, 0.687, 0.6217], ["H", "2i", 0.327, 0.5688, 0.2665], ["H", "2i", 0.4272, 0.147, 0.1471], ["H", "2i", 0.4895, 0.4545, 0.3096]], "relaxed_in": "r²SCAN", "starting_structure": "a measured one from the Crystallography Open Database"}, "ground_state": {"method": "r²SCAN", "program": "dft", "energy_above_hull_meV_per_atom": 0, "magnetic_order": "ferromagnetic", "kind_of_order_is_decided_in_this_method": false}, "notes_on_the_results": {"notes": ["Electrons, whose edge lies at the zone-boundary point k = (0.5, −0.5, 0): 29.9 mₑ at 14° from a, 64 at 5° from [101] and 1300 normal to the ac plane, with a harmonic mean of 60. Their density-of-states mass, that of one band with both spins which would hold as many carriers as all their valleys do, is 14.0 mₑ. At the edge's own wavevector, the next band of its spin lies 0.04 eV higher. Among the states within 0.1 eV of the edge, that vertical distance falls to zero. The other spin's edge lies about 0.07 eV higher.", "Holes, whose edge lies at the zone-boundary point k = (0.5, −0.5, 0): 25.8 mₑ at 14° from b, 48.7 at 18° from [1−1−1] and 79 at 30° from [111], with a harmonic mean of 41.7. Their density-of-states mass, that of one band with both spins which would hold as many carriers as all their valleys do, is 18.9 mₑ. At the edge's own wavevector, the next band of its spin lies 0.07 eV lower. Among the states within 0.1 eV of the edge, that vertical distance falls to zero. The other spin's edge lies about 0.04 eV lower.", "The remaining notes are on the crystal's structure and ground state.", "The ground state's moments on plutonium are the spins alone, without the orbital moments that spin–orbit coupling brings. The real moments on plutonium, and their order, may be quite different, or they may vanish.", "The magnetic order is undecided, since the lowest states are too close to rank with confidence."], "on_the_method": {"known_error": "We have no test on magnets or on bands as narrow as its electrons' and holes', whose masses depend strongly on the functional, and whose real carriers often hop as small polarons."}}, "run_times": {"this_property": ["r²SCAN single point with band energies, 4 runs (42 atoms, 112 k-points, spin-polarised): from 2.5 min (bands at 71 k-points) to 4.7 min (bands at 320 k-points) on 16 vCPUs (AMD EPYC), summing to 15 min.", "BoltzTraP2, band interpolation and Boltzmann transport (42 atoms, 31 bands, 281 irreducible k-points): 10 s on 4 vCPUs (AMD EPYC).", "Together these used 4.1 vCPU-hours."]}}